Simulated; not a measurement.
{"step": "the O vacancy + H₂ → 2 H on its cations", "site": "a vacancy of O", "place": "5.7 Å into the amorphous HfO₂ from interface 1, amorphous InGaZnO₄ under amorphous HfO₂", "stack": "amorphous HfO₂ on amorphous InGaZnO₄", "series": ["the reactions of one O vacancy (at O221, a vacancy of O) in a stack of amorphous HfO₂ on amorphous InGaZnO₄, by the reagent", "the step the O vacancy + H₂ → 2 H on its cations, at the O vacancy of amorphous HfO₂ in a stack of amorphous HfO₂ on amorphous InGaZnO₄, by its depth at interface 1, amorphous InGaZnO₄ under amorphous HfO₂", "the O vacancy + H₂ → 2 H on its cations, at the vacancy that O221 leaves in a stack of amorphous HfO₂ on amorphous InGa₃Zn₂O₈, and in stacks made from the same glass, by the channel's share of In among In and Ga"], "model": "The clean cell has 260 atoms and is 11.0 × 11.0 Å in the plane. It repeats 14 Å of amorphous InGaZnO₄ and 12 Å of amorphous HfO₂, with no vacuum. The periodic stack has 14 Å of amorphous InGaZnO₄ and 12 Å of amorphous HfO₂, with two abrupt interfaces and no hydrogen. Both glasses were melted and quenched together, with walls to keep their cations from mixing, on the learned potential NEP89, and then annealed on the learned potential PET-MAD, while a restraint kept the layers from polarising along the normal. This one was chosen from 8 that r²SCAN relaxed, by their energies, gaps, built-in fields and odd coordinations. r²SCAN aged it by keeping whichever of 280 local disturbances lowered it, and relaxed its atoms and its period at a fixed area. It is one model of many possible local structures.", "method": "Plane-wave PAW DFT in our DFT code, with waves that fade out about a cutoff of 510 eV and end at 561, the one k-point (¼, ¼, ¼) and 0.01 eV of Gaussian smearing. A model of springs sketched routes for this step, with its possible partners and the sides from which they meet. PET-MAD and another learned potential followed those, and proposed 4 routes. The meta-GGA r²SCAN took a single point at each one's top, and relaxed the ends of each, with all atoms free in a fixed lattice. It ran a climbing-image nudged elastic band of five inner images on 4 of them, and the one with about the lowest top is given, with a preference for the named bonds and for low ends. The values in the screened hybrid HSE06, the double range-separated hybrid HISS, r²SCAN+rVV10 and the GGA RPBE are single points on r²SCAN's structures. The periodic images of each stage's fitted dipole are removed by this study's own model of layered dielectrics. Every functional's start, top and end were solved with a search for lower electronic states. This is one step at one site of one model, and another mechanism can be lower. The energies have no vibrations, tunnelling or temperature.", "known_errors": "Against 10 measured activation energies of H₂'s reaction with dangling bonds and of the H's loss, with zero-point terms, HSE06 was 0.35 eV off on average (16% of their size). That missed our marks, but beat predicting no change between like cases. The others' mean misses were: HISS 0.36 eV (17%), r²SCAN 0.39 eV (18%). At the Si and Ge of a channel, its barriers counted from H₂ in the gas were on average 0.33 eV too low (21%), and its energies to free an H atom 0.48 eV too high (18%). Some of the measured barriers count from H₂ dissolved in the oxide, which could move that first error by 0.1 eV (6%) either way. Those are all in Si, SiGe, SiC or SiO₂, and no other material's, passivant's or step's energy was checked. In 162 cases drawn at random, a wider search from another seed found a top over 0.1 eV lower in r²SCAN for 11, by up to 1.05 eV (65% of its barrier). In 124 cases, VASP's r²SCAN barrier on the same structures differed by 0.01 eV on average (0.9%).", "notes": ["In r²SCAN an atom over 5 Å away moves by over 0.4 Å between the ends, so the energies may include a change in the stack itself.", "The hybrids' values are single points on r²SCAN's path.", "In HSE06, HISS, r²SCAN, r²SCAN+rVV10 and RPBE the start has two electrons in the stack's own bands, or on atoms further from the site. Its energy then may depend on this thin cell, so no barrier or reaction energy uses it.", "In HSE06, HISS, r²SCAN, r²SCAN+rVV10 and RPBE the top has an electron in the stack's own bands, or on atoms further from the site. Its energy then may depend on this thin cell, so no barrier or reaction energy uses it."], "conventions": "The reaction energy is the end's less the start's. Each is this route's own local minimum, with the reactants or the products side by side, and their lowest form can lie well under it. Atoms keep their numbers in the clean stack, but for added ones and the site's own H, which follow those, and z runs across the layers. Each near atom is given in one periodic image, so a bond may cross the cell's edge. An IAO charge is an atom's charge in our DFT code's intrinsic atomic orbitals.", "bonds_in_r²SCAN": {"broken": ["O92–Hf163", "O117–Hf164", "O136–Hf146", "Hf166–O184", "Hf170–O232", "H261–H262"], "formed": ["O67–Hf145", "O92–Hf180", "Hf153–O184", "Hf164–H261", "Hf167–H261", "Hf176–H262"]}, "paths": {"r²SCAN": {"note": "These energies are of the electronic state that the band followed. With the atoms unmoved, the search for lower states lowered the top by 0.30 eV. Only the start, top and end were searched.", "distance_along_it_angstrom": [0.0, 0.88, 1.62, 2.53, 3.22, 3.85, 4.39], "uncorrected_energy_eV": [0.0], "lengths_angstrom": {"O67–Hf145": [3.03, 2.7, 2.47, 2.46, 2.49, 2.49, 2.44], "O92–Hf163": [2.74, 2.99, 3.19, 3.31, 3.37, 3.4, 3.45], "O92–Hf180": [3.31, 3.07, 2.71, 2.41, 2.28, 2.23, 2.21], "O117–Hf164": [2.16, 2.17, 2.18, 2.21, 2.5, 2.88, 3.06], "O136–Hf146": [2.64, 2.9, 3.01, 3.07, 3.11, 3.15, 3.12], "Hf153–O184": [3.24, 2.81, 2.35, 2.2, 2.19, 2.2, 2.23], "Hf164–H261": [2.26, 2.25, 2.24, 2.23, 2.07, 1.92, 1.89], "Hf164–H262": [2.21, 2.22, 2.2, 2.21, 2.0, 1.89, 1.88], "Hf166–O184": [2.17, 2.26, 2.55, 2.84, 2.9, 2.93, 2.95], "Hf167–H261": [2.87, 2.89, 2.95, 2.56, 2.12, 1.94, 1.93], "Hf170–O232": [2.68, 2.89, 2.99, 3.03, 3.04, 3.04, 3.01], "Hf176–H261": [3.04, 2.99, 2.93, 3.02, 3.06, 3.21, 3.2], "Hf176–H262": [2.85, 2.8, 2.77, 2.68, 2.43, 2.14, 2.07], "H261–H262": [0.76, 0.76, 0.76, 0.76, 1.25, 1.87, 1.93]}}}, "hydrogen's_vibrations_in_r²SCAN": {"moving_atoms_with_all_others_held": ["H261", "H262"], "harmonic_modes_per_cm": {"start": [360, 442, 540, 775, 1052, 4088], "top": ["684i", 540, 615, 970, 1023, 1135], "end": [589, 814, 1057, 1226, 1654, 1785]}, "zero_point_energy_to_add_eV": {"barrier": {"H": -0.184, "D": -0.13}, "reverse_barrier": {"H": -0.176, "D": -0.125}, "reaction_energy": {"H": -0.008, "D": -0.006}}}, "electrons_in_HSE06": {"gap of amorphous InGaZnO₄, eV": 2.62, "start": {"iao_charges": {"H261": 0.03, "H262": 0.07, "Hf164": 1.54, "Hf167": 1.53, "Hf176": 1.54}}, "top": {"iao_charges": {"H261": -0.12, "H262": -0.1, "Hf164": 1.5, "Hf167": 1.46, "Hf176": 1.56}, "hirshfeld_spins": {"H262": 0.23, "H261": 0.18, "Hf164": 0.14, "Hf167": 0.12}}, "end": {"iao_charges": {"H261": -0.24, "H262": -0.27, "Hf164": 1.45, "Hf167": 1.44, "Hf176": 1.55}, "localised orbitals over the valence edge of amorphous InGaZnO₄": [{"eV": 1.09, "spin": "both", "filling": 1.0, "largest_shares": {"H262": 0.28, "H261": 0.2, "O131": 0.08, "Hf164": 0.07}}]}}, "ends_in_r²SCAN": {"start": [{"atom": "H261", "bonds_angstrom": {"H262": 0.761}}, {"atom": "H262", "bonds_angstrom": {"H261": 0.761, "Hf164": 2.21}, "bond_angles_degrees": [83.7]}, {"atom": "Hf164", "bonds_angstrom": {"O198": 2.038, "O248": 2.04, "O88": 2.132, "O73": 2.145, "O117": 2.162, "H262": 2.21, "O201": 2.425}}, {"atom": "Hf167", "bonds_angstrom": {"O92": 1.978, "O254": 2.048, "O139": 2.098, "O201": 2.126, "O243": 2.208, "O246": 2.22}}, {"atom": "Hf176", "bonds_angstrom": {"O126": 1.999, "O131": 2.075, "O216": 2.078, "O138": 2.094, "O254": 2.103, "O208": 2.175}}], "end": [{"atom": "H261", "bonds_angstrom": {"Hf164": 1.888, "Hf167": 1.932}, "bond_angles_degrees": [123.9]}, {"atom": "H262", "bonds_angstrom": {"Hf164": 1.882, "Hf176": 2.067}, "bond_angles_degrees": [161.9]}, {"atom": "Hf164", "bonds_angstrom": {"H262": 1.882, "H261": 1.888, "O248": 2.023, "O198": 2.096, "O88": 2.2, "O201": 2.355, "O73": 2.796}}, {"atom": "Hf167", "bonds_angstrom": {"H261": 1.932, "O254": 2.052, "O92": 2.072, "O139": 2.078, "O201": 2.134, "O243": 2.16, "O246": 2.28}}, {"atom": "Hf176", "bonds_angstrom": {"O126": 2.054, "H262": 2.067, "O138": 2.137, "O254": 2.143, "O131": 2.154, "O208": 2.158, "O216": 2.182}}]}, "near_atoms_in_r²SCAN_angstrom": {"start": {"H262": [-0.01, 0.18, -0.26], "H261": [0.58, -0.27, -0.07], "Hf164": [1.06, 0.36, -2.19], "Hf176": [-1.54, -0.18, 2.11], "O198": [-0.7, 1.37, -2.0], "O131": [-1.76, 1.37, 0.75], "O126": [0.43, -0.5, 2.3], "O248": [2.28, 1.38, -0.91], "O254": [-1.53, -1.91, 0.92], "O201": [-0.38, -1.58, -2.32], "Hf167": [-0.56, -2.85, -0.62], "O202": [2.86, -0.88, 0.93], "O88": [2.44, -1.22, -1.82], "O135": [2.04, 1.85, 2.12], "Hf166": [1.65, -2.1, 2.16], "Hf153": [3.35, 1.08, 0.82], "O92": [1.19, -2.79, 0.3], "O208": [-0.99, 1.52, 3.36], "O73": [1.59, 2.22, -3.12], "Hf141": [1.18, 0.84, 3.81], "O138": [-3.62, -0.06, 2.29], "O216": [-1.92, -1.69, 3.48], "Hf146": [-0.2, 3.14, -3.19], "O117": [1.45, -0.65, -4.06], "O184": [2.58, -0.64, 3.46], "Hf163": [3.75, -2.13, -0.41], "Hf174": [-0.21, -1.73, -4.33], "O243": [-2.4, -3.7, -1.49], "O139": [-0.01, -4.55, -1.71], "O246": [-1.12, -4.59, 0.63], "O94": [-0.18, -0.15, 5.06], "Hf180": [0.32, 5.04, -0.08], "Hf173": [-1.35, -4.69, -3.25], "O67": [2.29, 0.69, 5.65], "Hf145": [3.81, -1.71, 4.61], "O232": [-4.85, -4.11, -1.34], "O136": [-2.32, 4.64, -3.71], "Hf170": [4.26, -4.73, -3.13]}, "top, those over 0.1 Å from the start": {"H262": [0.0, 0.0, 0.0], "H261": [0.48, -1.13, -0.24], "Hf164": [0.93, 0.19, -1.77], "Hf176": [-1.34, -0.14, 2.02], "O198": [-0.81, 1.42, -1.88], "O131": [-1.71, 1.63, 0.9], "O126": [0.59, -0.68, 2.42], "O248": [2.24, 1.2, -0.59], "O254": [-1.45, -1.99, 0.97], "O201": [-0.52, -1.59, -2.37], "O202": [2.74, -1.22, 0.79], "O88": [2.46, -1.34, -1.82], "Hf166": [1.53, -2.42, 1.92], "Hf153": [3.34, 0.71, 1.15], "O92": [0.98, -3.59, 0.37], "O208": [-0.84, 1.48, 3.34], "O73": [1.61, 2.02, -2.85], "Hf141": [1.34, 0.8, 3.78], "O138": [-3.44, -0.04, 2.25], "O216": [-1.81, -1.65, 3.45], "Hf146": [-0.06, 3.07, -3.02], "O184": [3.05, -0.25, 3.1], "Hf163": [3.93, -2.2, -0.47], "O246": [-1.34, -4.67, 0.57], "O94": [-0.04, -0.11, 5.08], "Hf180": [0.43, 5.24, -0.04], "O67": [2.54, 0.41, 5.51], "Hf145": [3.77, -1.53, 4.56], "O232": [-4.87, -3.96, -1.13], "O136": [-2.58, 4.75, -3.74], "Hf170": [4.09, -4.81, -3.21]}, "end, those over 0.1 Å from the start": {"H262": [-0.1, 0.26, 0.31], "H261": [0.57, -1.46, -0.28], "Hf164": [0.76, 0.08, -1.36], "Hf176": [-1.28, -0.12, 1.96], "O198": [-0.79, 1.41, -1.8], "O131": [-1.76, 1.73, 0.97], "O126": [0.61, -0.73, 2.49], "O248": [2.21, 1.27, -0.58], "O254": [-1.48, -2.01, 0.97], "O201": [-0.56, -1.59, -2.35], "Hf167": [-0.65, -2.91, -0.67], "O202": [2.7, -1.14, 0.78], "Hf166": [1.56, -2.44, 1.89], "Hf153": [3.35, 0.79, 1.14], "O92": [0.96, -3.66, 0.4], "O208": [-0.82, 1.47, 3.35], "O73": [1.66, 2.22, -2.91], "Hf141": [1.36, 0.78, 3.79], "O138": [-3.4, -0.02, 2.23], "O216": [-1.79, -1.63, 3.44], "Hf146": [-0.07, 3.05, -2.99], "O117": [1.44, -0.85, -4.19], "O184": [3.08, -0.22, 3.11], "Hf163": [3.91, -2.12, -0.48], "O246": [-1.38, -4.67, 0.58], "O94": [-0.02, -0.1, 5.11], "Hf180": [0.43, 5.24, 0.01], "O67": [2.57, 0.39, 5.52], "Hf145": [3.77, -1.51, 4.56], "O232": [-4.88, -3.95, -1.13], "O136": [-2.58, 4.74, -3.74], "Hf170": [4.11, -4.79, -3.2]}}, "other_routes_in_r²SCAN": ["It came to the given one's energies again.", "It came to the given one's energies again.", "It came to the given one's energies again."], "run_times": ["r²SCAN relaxation in our DFT code (260 atoms): 120 s on 16 vCPUs (AMD EPYC).", "r²SCAN single point with a search for lower states in our DFT code, 5 runs (259 to 261 atoms): 162 to 846 s each on 32 vCPUs (AMD EPYC, Intel Xeon).", "sketches of the reaction's routes from a model of springs: 6 s on 2 vCPUs (AMD EPYC).", "searches for saddles and their ends with a learned potential, and not DFT (261 atoms): 72 s on one shared H100.", "r²SCAN single point in our DFT code, 4 runs (261 atoms): 98 to 173 s each on 16 vCPUs (AMD EPYC, Intel Xeon).", "r²SCAN relaxation of a reaction's end in our DFT code, 9 runs (259 to 261 atoms): 192 to 584 s each on 16 vCPUs (AMD EPYC, Intel Xeon).", "search of the reaction's routes with the learned potential PET-MAD (261 atoms): 1,271 s on 16 vCPUs (AMD EPYC).", "r²SCAN elastic band in our DFT code, 4 runs (261 atoms): 1,421 to 5,273 s each on 32 vCPUs (AMD EPYC, Intel Xeon).", "HSE06 single point with a search for lower states in our DFT code, 5 runs (259 to 261 atoms): 61 to 124 s each on one H200.", "HISS single point with a search for lower states in our DFT code, 5 runs (259 to 261 atoms): 90 to 214 s each on one H200.", "RPBE single point with a search for lower states in our DFT code, 5 runs (259 to 261 atoms): 81 to 856 s each on 32 vCPUs (AMD EPYC, Intel Xeon).", "r²SCAN+rVV10 single point with a search for lower states in our DFT code, 5 runs (259 to 261 atoms): 98 to 417 s each on 32 vCPUs (AMD EPYC, Intel Xeon).", "r²SCAN displacements of hydrogen in our DFT code, 3 runs (261 atoms): 427 to 779 s each on 16 vCPUs (AMD EPYC)."]}